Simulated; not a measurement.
{"formula": "CsTmCdTe3", "space_group": "Cmcm", "property": "relaxed structure and ground state", "method": {"name": "vdW-DF2", "program": "VASP 6.6.1", "in_general": "The crystal is relaxed with density functional theory in VASP, a plane-wave PAW code, using vdW-DF2, a nonlocal van der Waals functional, with spin. DFT starts from a learned potential's guess (PET-MAD or PET-OMat) where that lies near the starting structure, and from the starting structure too where the guess goes far. A few collinear magnetic orders are tried wherever a moment survives, and the relaxation keeps the starting symmetry unless such an order lowers it. All this is at 0 K, for perfectly ordered crystals, without zero-point energy, spin–orbit coupling or a Hubbard U. VASP gives the energies, forces and stresses, and our own optimiser moves the atoms and the cell, with the stress corrected for the finite cutoff.", "caveats": ["Tm's empty 4f level may really lie below the conduction band, and narrow the gap.", "Holding 4f in the core can leave false steps in formation energy against La and Lu, which keep it in the valence. We haven't measured them in vdW-DF2. A frozen 4f shell overstates the lanthanides' contraction. In our r²SCAN tests against measured cells, insulators' volumes were typically 2% too large with Pr or Nd and 1 to 2% too small with Dy to Tm, against 0.5% too large with Y, La or Lu.", "Spin–orbit coupling, which is left out, may narrow this gap. In our tests on 257 tellurides, pooled over methods from PBE and r²SCAN to hybrids and G₀W₀, it took 0.2 eV off the gap in the median, and up to 0.6.", "Our PAW files hold the 4f electrons of Tm in the core, as those of a trivalent ion, so its 4f moments and levels are left out unless a method treats that shell by name."]}, "notes": ["Tm is calculated as trivalent, with its 4f electrons held in the core, so their moment and levels are left out."], "values": {"volume_Å3_per_atom": 40.67, "density_g_per_cm3": 5.42, "formation_energy_eV_per_atom": -1.093, "band_gap_eV": 1.43, "least_direct_gap_eV": 1.43, "magnetic_order_without_4f_moments": "none"}, "structure": {"cell": {"a": 4.636, "b": 17.276, "c": 12.188}, "sites": [["Cs", "4c", 0, 0.2525, 0.25], ["Tm", "4a", 0, 0, 0], ["Cd", "4c", 0, 0.5443, 0.25], ["Te", "4c", 0, 0.9377, 0.25], ["Te", "8f", 0, 0.3774, 0.5422]], "relaxed_in": "vdW-DF2", "starting_structure": "a measured one from the Crystallography Open Database", "before_relaxation": {"space_group": "Cmcm", "cell": {"a": 4.457, "b": 16.824, "c": 11.696}, "sites": [["Cs", "4c", 0, 0.2519, 0.25], ["Tm", "4a", 0, 0, 0], ["Cd", "4c", 0, 0.5409, 0.25], ["Te", "4c", 0, 0.9363, 0.25], ["Te", "8f", 0, 0.3774, 0.5439]]}}, "measured": ["Measured at an unlisted temperature: a = 4.457 Å, b = 16.824 Å and c = 11.696 Å (Liu et al., Inorganic Chemistry, 2008; COD 4304180). The relaxed volume is 11.3% larger. In the measured cell, the relaxed fractional coordinates put every atom within 0.06 Å of its measured place."], "notes_on_the_results": {"notes": ["Relaxed CsTmCdTe₃: space group Cmcm, 12 atoms in the primitive cell, 40.67 Å³ per atom, 5.42 g/cm³", "Neighbours: Cs has 8 Te (2 at 3.95, 4 at 4.10 and 2 at 4.16 Å). Tm has 6 Te (4 at 3.18 and 2 at 3.23 Å) [TmTe₆ octahedron, angles 86 to 94°]. Cd has 4 Te (2 at 2.87 and 2 at 2.96 Å) [CdTe₄ tetrahedron, angles 103 to 124°]. Te1 has 2 Cd at 2.96 Å, 2 Tm at 3.23 Å and 2 Cs at 3.95 Å. Te2 has 1 Cd at 2.87 Å, 2 Tm at 3.18 Å and 3 Cs (2 at 4.10 and 1 at 4.16 Å). The shortest Tm–Cd distance is 3.90 Å.", "Formation energy: −1.093 eV per atom, from bcc Cs (space group Im-3m), hcp Tm (space group P6_3/mmc), hcp Cd (space group P6_3/mmc) and trigonal Te (space group P3_121).", "Holding 4f in the core can leave false steps in formation energy against La and Lu, which keep it in the valence. We haven't measured them in vdW-DF2. A frozen 4f shell overstates the lanthanides' contraction. In our r²SCAN tests against measured cells, insulators' volumes were typically 2% too large with Pr or Nd and 1 to 2% too small with Dy to Tm, against 0.5% too large with Y, La or Lu. Tm's empty 4f level may really lie below the conduction band, and narrow the gap.", "Magnetism: no moments survive from a start with parallel spins. Tm's 4f moment is left out, since its 4f electrons are held in the core.", "Band gap (vdW-DF2): 1.43 eV, direct, at Γ. Spin–orbit coupling, which is left out, may narrow this gap. In our tests on 257 tellurides, pooled over methods from PBE and r²SCAN to hybrids and G₀W₀, it took 0.2 eV off the gap in the median, and up to 0.6."]}, "run_times": {"this_calculation": ["VASP, vdW-DF2 single point (12 atoms, 10 k-points, spin-polarised, light settings): 63 s on 16 vCPUs (Intel Xeon).", "The learned potential PET-OMat, finite-difference Hessian to precondition DFT's relaxation, 2 runs (12 atoms): 9 to 11 s each on 4 vCPUs (AMD EPYC).", "VASP, vdW-DF2 relaxation, 2 runs (12 atoms): 4.2 min (40 k-points, 3 steps) and 6.5 min (10 k-points, 6 steps) on 16 vCPUs (AMD EPYC).", "VASP, vdW-DF2 single point with band energies (12 atoms, 24 k-points, bands at 52 k-points): 2.7 min on 16 vCPUs (Intel Xeon).", "Together these used 3.9 vCPU-hours."]}}